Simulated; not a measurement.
{"formula": "Cu3Mo2O9", "space_group": "Pnma", "property": "magnetic ground state among collinear orders", "method": {"name": "r²SCAN+U (U = 3 eV on Cu and 2.7 eV on Mo)", "program": "dft", "known_error": "It can choose the wrong order, or give one to a crystal that really has none, and on three antiferromagnets of divalent Cu in our tests, r²SCAN with a U made the strongest coupling 1.3 to 1.9 times the measured one. Its competing phases and elements may have used one too. Put on one zero, their energies agreed within 0.13 meV per atom in nine of ten, but about one magnetic run in fifty ended in another state."}, "notes": ["The moments are spins alone, and a site's is that within a sphere whose radius is about 0.4 of its atom's shortest bond.", "A label such as Cu1 counts that element's sites, in the structure's order.", "In our tests on ten oxides and oxychlorides of divalent Cu, the gap in r²SCAN with a U missed measured ones by 0.4 eV on average, and was from 1.0 too narrow to 0.4 too wide."], "caution": "Some of these results are doubtful; see the notes after them.", "structure": {"cell": {"a": 7.739, "b": 6.869, "c": 14.608}, "sites": [["Cu", "4a", 0, 0, 0], ["Cu", "4c", 0.1582, 0.25, 0.1366], ["Cu", "4c", 0.2992, 0.25, 0.9343], ["Mo", "4c", 0.1434, 0.25, 0.3835], ["Mo", "4c", 0.2458, 0.25, 0.6616], ["O", "4c", 0.0406, 0.25, 0.6078], ["O", "4c", 0.0911, 0.25, 0.0095], ["O", "4c", 0.1858, 0.25, 0.2653], ["O", "4c", 0.2158, 0.25, 0.778], ["O", "4c", 0.4226, 0.25, 0.0972], ["O", "8d", 0.1314, 0.5384, 0.1278], ["O", "8d", 0.2364, 0.037, 0.4334]], "relaxed_in": "r²SCAN+U (U = 3 eV on Cu and 2.7 eV on Mo)", "starting_structure": "a calculated one from the Materials Project"}, "values": {"magnetic_order": "antiferromagnetic", "kind_of_order_is_decided_in_this_method": true, "net_moment_μB_per_formula_unit": 0.0, "site_moments_μB": {"Cu1": [0.69, -0.69], "Cu2": [0.72, -0.72], "Cu3": [0.73, -0.73], "O2": [0.18, -0.18], "O6": [0.07, -0.07, 0.02, -0.02], "O3": [0.04, -0.04], "O7": [0.04, -0.04]}, "list_of_orders": [{"order": "the ground state's order (spins opposed in half of the Cu1–Cu2 pairs at 2.90 Å, none of the Cu2–Cu3 pairs at 3.16 Å, all of the Cu1–Cu1 pairs at 3.43 Å and all of the Cu2–Cu2 pairs at 5.10 Å)", "energy_meV_per_magnetic_atom": -9.4}, {"order": "spins opposed in half of the Cu1–Cu2 pairs at 2.90 Å, none of the Cu2–Cu3 pairs at 3.16 Å, all of the Cu1–Cu1 pairs at 3.43 Å and none of the Cu2–Cu2 pairs at 5.10 Å", "energy_meV_per_magnetic_atom": -9.3}, {"order": "spins opposed in half of the Cu1–Cu2 pairs at 2.90 Å, half of the Cu2–Cu3 pairs at 3.16 Å, all of the Cu1–Cu1 pairs at 3.43 Å and none of the Cu2–Cu2 pairs at 5.10 Å", "energy_meV_per_magnetic_atom": -9.2}, {"order": "parallel spins", "energy_meV_per_magnetic_atom": 0}, {"order": "spins opposed in all of the Cu1–Cu2 pairs at 2.90 Å, all of the Cu2–Cu3 pairs at 3.16 Å, none of the Cu1–Cu1 pairs at 3.43 Å and all of the Cu2–Cu2 pairs at 5.10 Å", "energy_meV_per_magnetic_atom": 5.1}]}, "measured": ["The measured magnetic order is antiferromagnetic, with the spins in chains nearly disordered, at 1.6 K, by neutron diffraction, on a powder (Hase et al., arXiv:1506.08513, 2015).", "The measured ordered moment of its Cu atoms is 0.74 μB, the largest of the copper sites' moments, at 1.6 K, by neutron diffraction, on a powder (Hase et al., arXiv:1506.08513, 2015).", "A real order can be non-collinear, or repeat over a longer distance than any of the few arrangements that are calculated.", "An ordered moment that is measured by neutrons includes the orbital part, and in an antiferromagnet is lowered by zero-point fluctuations of the spins, while a calculated one is the spin within a sphere."], "ground_state": {"method": "r²SCAN+U", "program": "dft", "energy_above_hull_meV_per_atom": 9}, "notes_on_the_results": {"notes": ["By their coarse meshes of k-points, the list's energies can be several meV off.", "The crystal's relaxation began in space group Pna2_1 with 56 atoms in the primitive cell, and ended within 0.03 Å of the higher symmetry of space group Pnma.", "Spins are opposed in half of the Cu1–Cu2 pairs at 2.90 Å and in half of the Cu1–Cu3 pairs at 3.04 Å.", "This is the lowest state found from 68 collinear starts. The list's distances and energies, per Cu, are from rougher runs with fewer k-points, on the structure relaxed from parallel spins. With the two compared states relaxed and with the full k-points, this state lies 10.1 meV per Cu below parallel spins. The list leaves out further states, from −9.2 up.", "The electrons with a U may settle in several states, and this is the lowest that a search found in this cell."]}}